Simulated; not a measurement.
{"formula": "SiO2", "space_group": "P1", "property": "effective masses", "method": {"name": "r²SCAN without spin–orbit coupling or phonons, as the bare bands' conductivity masses, averaged over each edge's carriers at 300 K", "program": "The DFT code and BoltzTraP2 26.3.1", "known_error": "We have no test on bands as narrow as its holes', whose masses depend strongly on the functional, and whose real carriers often hop as small polarons, while in our tests the electrons' masses of 12 semiconductors were 8% off HSE06's."}, "notes": ["A carrier's mass is the harmonic mean over directions.", "The distance to the next band is the least at one k-point, among the states within 0.1 eV of the edge.", "Coordinates of k are in the reciprocal axes of the conventional cell.", "The remaining notes are on the crystal's structure and ground state.", "The gap in r²SCAN is typically 20 to 30% too narrow, by our tests."], "caution": "The crystal's structure or ground state is in some doubt; see the notes after the results.", "structure": {"cell": {"a": 8.614, "b": 8.653, "c": 16.478, "alpha": 91.14, "beta": 90.11, "gamma": 119.79}, "sites": [["Si", "1a", 0, 0, 0], ["Si", "1a", 0.0088, 0.3514, 0.5942], ["Si", "1a", 0.0187, 0.3397, 0.0716], ["Si", "1a", 0.0308, 0.024, 0.5396], ["Si", "1a", 0.291, 0.0083, 0.2597], ["Si", "1a", 0.2974, 0.6857, 0.3318], ["Si", "1a", 0.3263, 0.6816, 0.8344], ["Si", "1a", 0.3334, 0.0289, 0.7813], ["Si", "1a", 0.3309, 0.0062, 0.0718], ["Si", "1a", 0.3404, 0.6811, 0.5188], ["Si", "1a", 0.3618, 0.6782, 0.0213], ["Si", "1a", 0.3751, 0.0256, 0.5933], ["Si", "1a", 0.6367, 0.6683, 0.7477], ["Si", "1a", 0.6439, 0.3714, 0.8508], ["Si", "1a", 0.6415, 0.3351, 0.3139], ["Si", "1a", 0.6561, 0.7002, 0.2923], ["Si", "1a", 0.6761, 0.6625, 0.5602], ["Si", "1a", 0.6782, 0.3665, 0.0387], ["Si", "1a", 0.6874, 0.3321, 0.5014], ["Si", "1a", 0.695, 0.7016, 0.1048], ["Si", "1a", 0.9663, 0.3547, 0.7808], ["Si", "1a", 0.9669, 1.0022, 0.8126], ["Si", "1a", 0.9815, 0.3415, 0.2582], ["Si", "1a", 0.9881, 0.0307, 0.3524], ["O", "1a", 0.0228, 0.2074, 0.8001], ["O", "1a", 0.0303, 0.3102, 0.1673], ["O", "1a", 0.0613, 0.069, 0.4446], ["O", "1a", 0.0663, 0.2, 0.5906], ["O", "1a", 0.0652, 0.2064, 0.0215], ["O", "1a", 0.1038, 0.9684, 0.2983], ["O", "1a", 0.1113, 0.5452, 0.2879], ["O", "1a", 0.1169, 0.5455, 0.8172], ["O", "1a", 0.1239, 0.9686, 0.7796], ["O", "1a", 0.16, 0.5422, 0.0488], ["O", "1a", 0.1697, 0.9636, 0.5706], ["O", "1a", 0.1661, 0.9652, 0.0116], ["O", "1a", 0.1771, 0.5408, 0.5723], ["O", "1a", 0.2592, 0.9676, 0.1635], ["O", "1a", 0.2683, 0.6808, 0.4285], ["O", "1a", 0.3577, 0.8822, 0.2997], ["O", "1a", 0.3646, 0.8824, 0.8257], ["O", "1a", 0.3818, 0.6589, 0.925], ["O", "1a", 0.4066, 0.0527, 0.6899], ["O", "1a", 0.4101, 0.8791, 0.0451], ["O", "1a", 0.4212, 0.8755, 0.5617], ["O", "1a", 0.4412, 0.2156, 0.8315], ["O", "1a", 0.4418, 0.6388, 0.7702], ["O", "1a", 0.4416, 0.2135, 0.2775], ["O", "1a", 0.4491, 0.635, 0.31], ["O", "1a", 0.4851, 0.2111, 0.0662], ["O", "1a", 0.4971, 0.6306, 0.5136], ["O", "1a", 0.5064, 0.2109, 0.5505], ["O", "1a", 0.4972, 0.6312, 0.0676], ["O", "1a", 0.6316, 0.6104, 0.654], ["O", "1a", 0.6523, 0.2819, 0.4061], ["O", "1a", 0.6679, 0.4193, 0.9464], ["O", "1a", 0.688, 0.5487, 0.8032], ["O", "1a", 0.6949, 0.5412, 0.3118], ["O", "1a", 0.7013, 0.7568, 0.199], ["O", "1a", 0.745, 0.5386, 0.5175], ["O", "1a", 0.7402, 0.5415, 0.0963], ["O", "1a", 0.7785, 0.3016, 0.8231], ["O", "1a", 0.7773, 0.3012, 0.2589], ["O", "1a", 0.7818, 0.8722, 0.3495], ["O", "1a", 0.7856, 0.8755, 0.7617], ["O", "1a", 0.8205, 0.2984, 0.0471], ["O", "1a", 0.8295, 0.8675, 0.5543], ["O", "1a", 0.846, 0.2975, 0.5306], ["O", "1a", 0.8381, 0.8753, 0.0582], ["O", "1a", 0.9315, 0.9543, 0.9072], ["O", "1a", 0.9445, 0.3661, 0.6842], ["O", "1a", 1.0069, 0.212, 0.3185]], "relaxed_in": "r²SCAN", "starting_structure": "a calculated one from the Materials Project"}, "values": {"electron_mass_mₑ": 0.56, "electron_density_of_states_mass_mₑ": 0.55, "effective_density_of_conduction_states_at_300_K_per_cm3": 1e+19, "conduction_bottom_at": "Γ", "distance_to_the_next_conduction_band_eV": 0.41, "hole_mass_mₑ": 8.9, "hole_masses_by_direction_mₑ": {"along c": 3.9, "at 10° from a": 22, "at 10° from the normal to the ac plane": 28}, "hole_density_of_states_mass_mₑ": 8.6, "effective_density_of_valence_states_at_300_K_per_cm3": 6.3e+20, "valence_top_at": "near k = (−0.55, 0.26, 0.01)", "distance_to_the_next_valence_band_eV": 0.01}, "measured": ["Measured on SiO2 (amorphous): electron mass 0.5 m_e (film, tunnelling effective mass, thermally grown thin oxide, Fowler-Nordheim tunnelling)."], "ground_state": {"method": "r²SCAN", "program": "dft", "energy_above_hull_meV_per_atom": 7, "magnetic_order": "none"}, "notes_on_the_results": {"notes": ["The valence band comes within 0.02 eV of its top at Γ too.", "The remaining notes are on the crystal's structure and ground state.", "The crystal lies 7 meV per atom above another structure of this formula, a measured one (COD 9005017) in space group P3_221."]}, "run_times": {"this_property": ["r²SCAN single point with band energies, 7 runs (72 atoms, 12 k-points): from 18 s (bands at 1 k-point) to 7.4 min (bands at 320 k-points) on 16 vCPUs (AMD EPYC), summing to 25 min.", "BoltzTraP2, band interpolation and Boltzmann transport (72 atoms, 16 bands, 598 irreducible k-points): 31 s on 4 vCPUs (AMD EPYC).", "Together these used 6.8 vCPU-hours."]}}